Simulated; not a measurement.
{"formula": "Ag(AsF6)F", "space_group": "Pnma", "property": "a calculation that gave no result", "of": {"calculation": "a fit to the energies of spin orders", "settings": {"transition": "Néel"}}, "method": {"name": "a fit to the energies of spin orders, for the crystal as relaxed in r²SCAN", "program": "The DFT code for the ground state"}, "notes": ["The remaining notes are on the crystal's structure and ground state.", "r²SCAN can choose the wrong magnetic order, or give one to a crystal that really has none."], "caution": "The crystal's structure or ground state is in some doubt; see the notes after the results.", "structure": {"cell": {"a": 7.645, "b": 7.052, "c": 9.775}, "sites": [["Ag", "4c", 0.1367, 0.25, 0.2425], ["As", "4c", 0.3053, 0.25, 0.5601], ["F", "4c", 0.0134, 0.25, 0.0164], ["F", "4c", 0.1035, 0.25, 0.6334], ["F", "4c", 0.3899, 0.25, 0.1839], ["F", "8d", 0.1215, 0.5747, 0.1718], ["F", "8d", 0.2397, 0.0771, 0.4412]], "relaxed_in": "r²SCAN", "starting_structure": "a measured one from the Crystallography Open Database"}, "ground_state": {"method": "r²SCAN", "program": "dft", "energy_above_hull_meV_per_atom": 0, "magnetic_order": "antiferromagnetic"}, "notes_on_the_results": {"notes": ["The calculation in r²SCAN gave no ordering temperature. The couplings were to be fitted to the energies of collinear orders. 14 runs were made, in cells of up to 72 atoms, of which 2 are left out, for moments that changed their sizes or directions. The k-meshes have 12 to 24 points. That leaves too few to fix the couplings, so there are no values. Spins that turn over or change size with their order don't follow a Heisenberg model.", "The remaining notes are on the crystal's structure and ground state.", "Without a U, the gap in r²SCAN of a compound with moments on an open d shell can be several times too narrow."]}, "run_times": {"this_calculation": ["r²SCAN single point, 16 runs (spin-polarised): from 11 s (36 atoms, 24 k-points) to 34 s (72 atoms, 12 k-points) on 16 vCPUs (AMD EPYC), summing to 6.7 min."]}}